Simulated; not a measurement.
{"formula": "WMoSe3S", "space_group": "P-6m2", "property": "electric field gradients and quadrupole couplings", "method": {"name": "r²SCAN+rVV10", "program": "dft", "known_error": "In our tests on 74 crystals, 83 quadrupole couplings of various elements lay typically 10% from the measured ones, and within 25% four times in five, though small ones can be far off."}, "notes": ["The gradients are for atoms at rest. Vzz is the tensor's principal value of largest size. A coupling is the size of eQVzz/h, for the isotope's tabulated quadrupole moment Q (Stone, IAEA, INDC(NDS)-0833, 2021). A site's number counts its element's sites in the structure's order.", "Spin–orbit coupling is left out, which can move the gradients at and beside W. In our tests it moved some heavy elements' by next to nothing, and Bi's in Bi₂Se₃ by over half.", "We haven't compared a gradient at W1 and W2 with measurement, so the known error doesn't cover it."], "caution": "The crystal's structure or ground state is in some doubt; see the notes after the results.", "values": {"sites": {"W1": {"Vzz_1e21_V_per_m2": -19.4, "asymmetry": 0.0}, "W2": {"Vzz_1e21_V_per_m2": -16.2, "asymmetry": 0.0}, "Mo": {"Vzz_1e21_V_per_m2": -6.53, "asymmetry": 0.0, "isotope": "95Mo", "quadrupole_coupling_size_MHz": 3.47, "highest_NQR_line_MHz": 1.04}, "Se1": {"Vzz_1e21_V_per_m2": -10.3, "asymmetry": 0.0}, "Se2": {"Vzz_1e21_V_per_m2": -10.2, "asymmetry": 0.0}, "Se3": {"Vzz_1e21_V_per_m2": -7.8, "asymmetry": 0.0}, "S": {"Vzz_1e21_V_per_m2": -5.55, "asymmetry": 0.0, "Vzz_axis": "along c", "isotope": "33S", "quadrupole_coupling_size_MHz": 9.31, "highest_NQR_line_MHz": 4.66}}}, "structure": {"cell": {"a": 3.267, "c": 25.942}, "sites": [["W", "1a", 0, 0, 0], ["W", "1b", 0, 0, 0.5], ["Mo", "2h", "1/3", "2/3", 0.2458], ["Se", "2g", 0, 0, 0.1814], ["Se", "2g", 0, 0, 0.3102], ["Se", "2h", "1/3", "2/3", 0.4353], ["S", "2h", "1/3", "2/3", 0.059]], "relaxed_in": "r²SCAN+rVV10", "starting_structure": "a calculated one from the Alexandria database"}, "ground_state": {"method": "r²SCAN+rVV10", "program": "dft", "energy_above_hull_meV_per_atom": 11, "magnetic_order": "none"}, "notes_on_the_results": {"notes": ["By Löwdin's projections, S's p orbital along the axis of Vzz holds 1.56 electrons, and the two across it 1.41 each on average. These counts move charge from anions to cations, so they compare only between sites with like neighbours, and to about 0.03 electron. In our tests an imbalance of under 0.2 electron followed the gradient poorly.", "The remaining notes are on the crystal's structure and ground state.", "The crystal's relaxation began in space group P3m1 with 12 atoms in the primitive cell, and ended within 0.03 Å of the higher symmetry of space group P-6m2.", "At its size, the gap in r²SCAN+rVV10 is typically 20 to 40% too narrow, by our tests, and can be under half the real one."]}, "run_times": {"this_property": ["r²SCAN+rVV10 single point with electric field gradients (12 atoms, 288 k-points): 38 s on 4 vCPUs (AMD EPYC).", "r²SCAN+rVV10 single point (12 atoms, 288 k-points): 57 s on 4 vCPUs (AMD EPYC).", "Together these used 6.3 vCPU-minutes."]}}